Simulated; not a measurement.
{"formula": "SnSe", "space_group": "Pnma", "property": "the gap and the moments in a hybrid functional", "method": {"name": "a hybrid functional, starting from the crystal as relaxed in r²SCAN+rVV10", "program": "dft", "settings": {"hybrid": "r2SCANh"}, "run_in": "r²SCANh", "as_run": ["The DFT code calculated the crystal as relaxed in r²SCAN+rVV10, with no atom moved, in r²SCANh, which has 10% exact exchange at every range, with the rest of exchange and correlation from r²SCAN."], "in_general": "Bands and any moments are made self-consistent in the hybrid from the ground state's magnetic order, with atoms held and without spin–orbit coupling. The less a crystal screens, the more exact exchange it needs. In our tests against 125 nonmagnetic solids' measured gaps, HSE06 was mostly nearer where PBE0 gave under 5 eV, which averaged 0.5 too wide. PBE0 was nearer above. Beyond 6.5 eV both fell short. The DFT code gives the levels and the moments, and our own scripts find the band edges among them."}, "notes": ["The DFT code calculated the crystal as relaxed in r²SCAN+rVV10, with no atom moved, in r²SCANh, which has 10% exact exchange at every range, with the rest of exchange and correlation from r²SCAN."], "structure": {"cell": {"a": 11.528, "b": 4.121, "c": 4.576}, "sites": [["Sn", "4c", 0.1179, 0.25, 0.1161], ["Se", "4c", 0.3536, 0.25, 0.0145]], "relaxed_in": "r²SCAN+rVV10", "starting_structure": "a calculated one from the Materials Project"}, "values": {"band_gap_by_r²SCANh_in_eV": 1.25}, "notes_on_the_results": {"notes": ["Band gap (r²SCANh): 1.25 eV, indirect, from a point near k = (0, 0, 0.33) to a point near k = (0, 0.33, 0). The least direct gap is 1.52 eV, at a point near k = (0, 0.32, 0). r²SCAN+rVV10's own gap is 0.87 eV, and its least direct gap is 1.13 eV. Here k is in the reciprocal axes of the conventional cell."]}, "run_times": {"this_calculation": ["r²SCANh single point with band energies (8 atoms, 72 k-points, bands at 7 k-points): 3.2 min on 16 vCPUs (Intel Xeon)."]}}